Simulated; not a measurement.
{"formula": "TmFe4Ge2", "space_group": "P4_2/mnm", "property": "Bader charges", "method": {"name": "r²SCAN, with Bader's analysis of the density", "program": "our DFT code", "known_error": "In our tests on ten compounds of lanthanides with 4f in the core, our DFT code's charge on the lanthanide was 0.03 to 0.08 e higher than VASP's, and no other element's differed by more."}, "notes": ["A Bader charge is not an oxidation state: in a salt it's usually smaller, and in an alloy it also counts how the atoms share the space.", "Our own script averages the atoms' charges, and gives any maximum of the density on a bond between two like atoms of a non-metal or metalloid to those atoms.", "Electrons between the atoms, as in an electride, count as an atom's unless the density has a maximum there.", "The remaining notes are on the crystal's structure and ground state.", "Tm is calculated as trivalent, with its 4f electrons held in the core, so their moment and levels are left out. Its PAW file is pslibrary's, regenerated with an added f projector that was set by agreement with VASP.", "r²SCAN puts the magnetic metals Cr, Fe and Co too low in energy beside many of their compounds, so one that has been made can seem unstable, most of all where that element is among its competing phases.", "r²SCAN can give a metal moments that are too large, or that the real one lacks, and can choose the wrong order."], "caution": "The crystal's structure or ground state is in some doubt; see the notes after the results.", "structure": {"cell": {"a": 7.677, "c": 3.542}, "sites": [["Tm", "2a", 0, 0, 0], ["Fe", "8i", 0.1528, 0.5781, 0], ["Ge", "4f", 0.2845, 0.2845, 0]], "relaxed_in": "r²SCAN", "starting_structure": "a calculated one from the Materials Project"}, "values": {"mean_charges_e": {"Tm": 1.58, "Fe": 0.06, "Ge": -0.91}, "mean_basin_volumes_Å3": {"Tm": 15.4, "Fe": 13.0, "Ge": 18.5}}, "ground_state": {"method": "r²SCAN", "program": "our DFT code", "energy_above_hull_meV_per_atom": 61, "magnetic_order_without_4f_moments": "ferromagnetic"}, "notes_on_the_results": {"notes": ["The remaining notes are on the crystal's structure and ground state.", "Another structure of this formula, one from the Materials Project in space group Pnnm, lies 30 meV per atom below the crystal."]}, "run_times": {"this_property": ["Our DFT code, r²SCAN single point with Bader charges (14 atoms, 448 k-points, spin-polarised): 61 s on 16 vCPUs (AMD EPYC)."]}}